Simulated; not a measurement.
{"formula": "Rb2CuFeCl6", "space_group": "Fm-3m", "property": "altermagnetism and spin splitting", "method": {"name": "r²SCAN+U (U = 2.5 eV on Fe)", "program": "dft", "known_error": "Its classing of a given order agreed with a second analysis for all 137 antiferromagnets in our tests, so it is as sure as the calculated order and structure."}, "notes": ["The remaining notes are on the crystal's structure and ground state.", "r²SCAN binds monovalent Cu in halides too weakly against divalent Cu and the metal, by 0.3 to 0.5 eV for each Cu atom in our tests against measurement. So it makes the real CuCl, CuBr and CuI unstable, and halides with less Cu too stable.", "In our tests on five chlorides and bromides, the gap in r²SCAN with a U was up to 1.5 eV too narrow.", "r²SCAN+U can choose the wrong magnetic order, or give one to a crystal that really has none."], "caution": "The crystal's structure or ground state is in some doubt; see the notes after the results.", "values": {"is_altermagnet": false, "largest_spin_moment_within_a_sphere_μB": 3.91}, "structure": {"cell": {"a": 9.869}, "sites": [["Rb", "8c", 0.25, 0.25, 0.25], ["Cu", "4a", 0, 0, 0], ["Fe", "4b", 0.5, 0.5, 0.5], ["Cl", "24e", 0.2533, 0, 0]], "relaxed_in": "r²SCAN+U (U = 2.5 eV on Fe)", "starting_structure": "a calculated one from the Open Quantum Materials Database"}, "ground_state": {"method": "r²SCAN+U", "program": "dft", "energy_above_hull_meV_per_atom": 28, "magnetic_order": "antiferromagnetic"}, "notes_on_the_results": {"notes": ["In the calculated order, spins are opposed in 2/3 of the Fe–Fe pairs at 6.98 Å and in none at 9.87 Å. The real crystal's pattern can be another.", "It isn't an altermagnet, since a translation takes one spin's atoms to the other's, which makes the two spins' bands the same at every k-point. None of the orders that were searched is one.", "The remaining notes are on the crystal's structure and ground state.", "In its magnetic order, a distortion strains the crystal by up to 2.1% and shifts atoms by up to 0.09 Å, which is averaged out in the structure that is given."]}}